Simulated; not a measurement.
{"material": "amorphous Hf₇₃Ti₂₇ oxide", "nominal_atomic_percent": {"Hf": 24.33, "O": 66.67, "Ti": 9.0}, "how_its_cells_were_made": "The learned potential PET-MAD-S 1.6 cooled 6 melts of about 100 atoms (starting temperature 4300 to 4500 K) at 94 to 99 K/ps, with its pressure corrected to DFT's, to 45% of their starting temperature, and then to 300 K in a few ps. VASP, in r²SCAN+rVV10 without spin, then relaxed each glass's atoms and volume at 0 K. Springs kept the hot anions from pairing. So fast a quench leaves more disorder than a real glass has, and the composition may really crystallise or unmix.", "cell": "Number 3 of 6. One cell's values scatter about the glass's.", "atoms_in_the_cell": {"Hf": 24, "O": 66, "Ti": 9}, "structure": {"method": "A learned potential's quench, last relaxed in r²SCAN+rVV10 by our DFT code.", "cubic_cell_side_angstrom": 10.632, "positions_angstrom": {"Hf": [[4.59, 4.24, 9.0], [4.46, 9.97, 8.47], [0.62, 9.57, 3.35], [6.38, 9.47, 5.83], [9.48, 8.8, 7.11], [7.32, 2.6, 9.81], [4.28, 1.64, 0.36], [6.93, 3.95, 4.06], [1.06, 6.9, 5.25], [4.77, 7.44, 10.57], [9.53, 5.19, 9.8], [5.3, 2.28, 6.42], [9.18, 6.27, 2.81], [3.69, 6.97, 7.04], [1.45, 0.26, 6.25], [2.34, 6.64, 2.08], [9.42, 4.71, 6.36], [1.56, 3.36, 0.73], [1.74, 6.75, 9.44], [10.08, 8.38, 0.16], [8.65, 1.27, 4.97], [1.95, 4.05, 6.92], [7.42, 10.16, 10.03], [10.17, 1.92, 8.26]], "O": [[8.32, 0.99, 8.95], [5.65, 5.74, 9.93], [9.82, 6.84, 6.04], [9.21, 2.66, 6.63], [7.05, 2.44, 5.52], [3.89, 8.32, 1.63], [7.67, 2.22, 3.2], [6.05, 6.84, 1.46], [8.33, 5.48, 8.08], [0.53, 5.9, 3.25], [6.19, 3.19, 8.21], [2.46, 3.13, 4.2], [1.22, 7.52, 0.68], [4.3, 1.31, 4.93], [7.5, 7.97, 6.78], [5.24, 5.73, 7.43], [2.89, 10.36, 7.32], [9.9, 8.2, 2.58], [2.86, 5.35, 8.32], [7.39, 5.3, 5.67], [0.7, 10.1, 1.43], [3.21, 3.09, 10.06], [5.6, 0.82, 9.59], [1.87, 7.98, 3.66], [8.36, 10.2, 6.17], [7.05, 10.57, 4.12], [0.86, 4.96, 10.38], [7.68, 7.65, 3.54], [3.76, 3.18, 7.34], [9.27, 3.18, 9.55], [0.67, 4.7, 5.48], [6.36, 9.56, 2.04], [7.24, 1.2, 0.79], [3.47, 7.96, 8.98], [10.38, 7.01, 9.13], [0.05, 3.35, 2.03], [7.58, 5.1, 2.49], [9.26, 6.47, 0.8], [9.43, 10.44, 3.61], [2.54, 1.68, 1.58], [2.92, 5.74, 5.53], [0.8, 1.74, 10.01], [1.95, 0.29, 4.17], [9.18, 4.39, 4.25], [8.78, 8.97, 9.06], [7.75, 4.46, 0.08], [0.81, 9.42, 9.58], [5.35, 4.14, 2.62], [4.11, 6.39, 3.29], [5.54, 3.32, 0.14], [2.58, 4.57, 2.18], [5.67, 0.32, 7.02], [5.18, 8.66, 4.44], [1.3, 2.13, 7.02], [3.24, 6.15, 0.22], [5.9, 8.87, 9.61], [0.41, 9.09, 5.5], [4.84, 1.35, 2.35], [5.07, 3.98, 5.05], [8.56, 9.5, 0.94], [10.49, 0.02, 7.45], [10.5, 2.02, 4.48], [4.93, 8.51, 6.98], [0.19, 4.39, 7.92], [1.69, 7.34, 7.16], [3.31, 0.0, 10.16]], "Ti": [[3.17, 1.54, 3.57], [5.3, 8.03, 2.79], [1.48, 0.1, 10.55], [6.3, 4.98, 1.07], [6.58, 0.88, 2.5], [3.88, 4.64, 3.75], [6.97, 6.23, 7.14], [0.32, 3.6, 3.78], [8.19, 9.22, 2.83]]}}, "density": {"method": "The volume that VASP's r²SCAN+rVV10 gave after the learned potential's quench.", "known_error": "It was 4% from the measured density (root mean square) in 45 oxide glasses and dense films.", "g_per_cm3": 7.97}, "thermal_conductivity": {"method": "Calculated by the harmonic theory of Allen and Feldman, in r²SCAN+rVV10 without spin, by our plane-wave PAW DFT code. That relaxed the cell's atoms again at its volume, to 0.003 eV/Å, and found its force constants by perturbation theory, at 500 eV and Γ. They were interpolated to 4×4×4 wavevectors, with the long-ranged forces of the Born charges. A mode's diffusivity sums its couplings to the others by the heat flux, and we gave that sum's delta function a Gaussian's standard deviation of 1.2 meV, which is four spacings of the lower half of the modes. The modes have Bose–Einstein statistics, and the structure is frozen at every temperature. Anharmonicity, the long free paths of sound waves, any electrons' heat and a film's interfaces are left out.", "known_error": "It usually reads low, and it failed its check on films. For about 55 bulk oxide glasses at room temperature, it gave a median 0.8 of the measured value, and 0.65 to 1.1 for eight in ten. About a quarter of those were measured as diffusivities, which we multiplied by our own heat capacities. For 19 oxide and nitride films the median was 0.8 too, but that range was 0.5 to 1.6, and it predicted the changes between one laboratory's films no better than assuming none. In–Zn and In–Ga–Zn oxides read 0.45 to 0.75, and no oxide of Hf or Zr could be checked. Other temperatures are nearly unchecked, and the cold values can be much lower still, as Si₃N₄'s was at 100 K.", "at_300_k_w_per_m_k": 0.882, "along_x_y_and_z_at_300_k_w_per_m_k": [0.914, 0.843, 0.89], "by_temperature_w_per_m_k": {"100 K": 0.414, "150 K": 0.582, "200 K": 0.714, "250 K": 0.811, "300 K": 0.882, "400 K": 0.973, "500 K": 1.02, "600 K": 1.05}}, "dielectric_response": {"method": "Perturbation theory in r²SCAN+rVV10 by our DFT code, on a shifted 2×2×2 mesh, with the ions' part from the harmonic modes at Γ. One soft mode can dominate that part in a cell.", "known_error": "These weren't themselves checked against measurements. In 356 oxide cells both constants were a median 2% above those of a method in VASP, whose static constant erred by about 25% against measured oxides. That one was 1.6 to 1.8 times too high for five of nine films with much La or Zr, and only 0.4 to 0.6 of the four highest measured constants, those of Nb₂O₅, SrTa₂O₆, LaLuO₃ and a bismuth borate.", "electronic_dielectric_constant": 4.59, "static_dielectric_constant": 19.8, "mean_born_charges_e": {"Hf": 5.12, "O": -2.48, "Ti": 4.57}}, "run_times": ["r²SCAN+rVV10 relaxation, perturbation theory with a field and Allen–Feldman sums in our DFT code (99 atoms): 1,155 s on 16 vCPUs (AMD EPYC)."]}